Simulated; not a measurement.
{"material": "amorphous P₀.₆Mg₀.₄O₁.₆₃N₀.₁₈ on 4H-SiC", "family": "amorphous insulators on GaN and silicon carbide", "design": {"channel": "4H-SiC", "host": "P", "guest": "Mg", "share": 0.4, "nitrogen": 0.1}, "what": "one periodic stack of amorphous P₀.₆Mg₀.₄O₁.₆₃N₀.₁₈ and 4H-SiC(0001), with two interfaces", "formula": "Mg16C120H24N8O76P24Si120", "method": "Quenched from the melt with the learned potential PET-MAD, and partly relaxed in r²SCAN with the channel's inner planes held. The barriers use this stack's line-up, HSE06 edges for the channel, and dielectric-dependent PBE0 edges for the vibrating glass. The channel is two mirrored halves, whose backs are capped with hydrogen and face each other across a gap.", "check_against_measurements": {"summary": "Barriers for holes were compared with 18 photoemission values from three groups, mostly of simple oxides on GaN. A change of insulator within one group's values was 0.63 eV off, against 1.03 eV for predicting no change, but among the metal oxides alone it was hardly better than predicting no change. Barriers for electrons failed the same check (1.6 eV off, no better than no change), and oxynitrides, the interface's own dipole and the other properties are unchecked.", "properties": {"barrier for holes": {"bar": "missed, with an error in a change of 0.63 eV, where 0.5 was allowed and predicting no change gives 1.03", "least_change_taken_as_resolved": "0.65 eV"}}, "failed": {"barrier for electrons": "an error in a change of 1.63 eV, against a bar of 0.50 and 1.60 for predicting no change"}}, "known_limit": "Against 12 measured cases on GaN and SiC, ten of this method's conduction edges were within about 0.8 eV, as often high as low. MgO's was about 3 eV too low, and that of an oxide of Al and Ti 1.5 eV too high. So a change in the barrier for electrons between insulators was no better than predicting none.", "caveats": ["By our own rule, a cell is partly crystallised if its cations' strongest Bragg peak is over half a perfect crystal's. Glassy ones have 0.15 to 0.4 of it, and some lie between.", "The hybrid's gaps of these glasses can miss those of real films by about 2 eV either way. Silica's is 9.9 eV against a measured 8.9 (Afanas'ev and Stesmans, 2000), and MgO's barriers on GaN are 2.3 eV for holes and 0.1 for electrons, against a measured 1.2 and 2.8 (Supardan and colleagues, 2019)."], "quench_ps": 13.8, "partly_crystallised": false, "strongest_bragg_peak_of_the_cations": 0.253, "barriers_ev": {"electrons": 3.219, "holes": 2.381}, "r2scan_gap_at_one_k_point_ev": 0.046, "largest_force_left_ev_angstrom": 0.073, "structure_from_learned_potential": {"lattice_angstrom": [[9.228, 5.328, 0.0], [-9.228, 5.328, 0.0], [0.0, 0.0, 48.297]], "sites_fractional": [["Si", 0.9994, 0.5093, 0.5688], ["Si", 0.1695, 0.8393, 0.5677], ["Si", 0.0021, 0.0045, 0.5649], ["Si", 0.1704, 0.3484, 0.5701], ["Si", 0.3346, 0.6685, 0.5663], ["Si", 0.3376, 0.1728, 0.5661], ["Si", 0.5065, 0.5086, 0.568], ["Si", 0.6729, 0.8392, 0.5654], ["Si", 0.5018, 0.0021, 0.5662], ["Si", 0.6621, 0.335, 0.5673], ["Si", 0.8362, 0.6771, 0.5671], ["Si", 0.8392, 0.1738, 0.5695], ["C", 0.1684, 0.6711, 0.5544], ["C", 0.3368, 0.0053, 0.554], ["C", 0.1695, 0.1752, 0.5562], ["C", 0.3375, 0.504, 0.5543], ["C", 0.503, 0.836, 0.5544], ["C", 0.5012, 0.3388, 0.5537], ["C", 0.6705, 0.6729, 0.5535], ["C", 0.8362, 0.0078, 0.5535], ["C", 0.6699, 0.171, 0.5553], ["C", 0.8299, 0.5049, 0.5559], ["C", 0.0025, 0.8377, 0.5533], ["C", 0.0013, 0.3407, 0.5554], ["Si", 0.1666, 0.6667, 0.5155], ["Si", 0.3339, 0.0007, 0.5151], ["Si", 0.1672, 0.169, 0.5157], ["Si", 0.3335, 0.5, 0.5155], ["Si", 0.5003, 0.8334, 0.515], ["Si", 0.5003, 0.3344, 0.515], ["Si", 0.6673, 0.6674, 0.5148], ["Si", 0.8338, 0.0018, 0.5149], ["Si", 0.6677, 0.1677, 0.5156], ["Si", 0.8325, 0.5008, 0.5157], ["Si", 0.0001, 0.8334, 0.5148], ["Si", 0.0005, 0.3347, 0.5161], ["C", 0.1667, 0.5, 0.5024], ["C", 0.3333, 0.8333, 0.5024], ["C", 0.1667, 1.0, 0.5024], ["C", 0.3333, 0.3333, 0.5024], ["C", 0.5, 0.6667, 0.5024], ["C", 0.5, 0.1667, 0.5024], ["C", 0.6667, 0.5, 0.5024], ["C", 0.8333, 0.8333, 0.5024], ["C", 0.6667, 1.0, 0.5024], ["C", 0.8333, 0.3333, 0.5024], ["C", 0.0, 0.6667, 0.5024], ["C", 0.0, 0.1667, 0.5024], ["Si", 0.1667, 0.5, 0.4631], ["Si", 0.3333, 0.8333, 0.4631], ["Si", 0.1667, 1.0, 0.4631], ["Si", 0.3333, 0.3333, 0.4631], ["Si", 0.5, 0.6667, 0.4631], ["Si", 0.5, 0.1667, 0.4631], ["Si", 0.6667, 0.5, 0.4631], ["Si", 0.8333, 0.8333, 0.4631], ["Si", 0.6667, 1.0, 0.4631], ["Si", 0.8333, 0.3333, 0.4631], ["Si", 0.0, 0.6667, 0.4631], ["Si", 0.0, 0.1667, 0.4631], ["C", 0.1667, 0.6667, 0.4501], ["C", 0.3333, 0.0, 0.4501], ["C", 0.1667, 0.1667, 0.4501], ["C", 0.3333, 0.5, 0.4501], ["C", 0.5, 0.8333, 0.4501], ["C", 0.5, 0.3333, 0.4501], ["C", 0.6667, 0.6667, 0.4501], ["C", 0.8333, 0.0, 0.4501], ["C", 0.6667, 0.1667, 0.4501], ["C", 0.8333, 0.5, 0.4501], ["C", 0.0, 0.8333, 0.4501], ["C", 0.0, 0.3333, 0.4501], ["Si", 0.1667, 0.6667, 0.411], ["Si", 0.3333, 0.0, 0.411], ["Si", 0.1667, 0.1667, 0.411], ["Si", 0.3333, 0.5, 0.411], ["Si", 0.5, 0.8333, 0.411], ["Si", 0.5, 0.3333, 0.411], ["Si", 0.6667, 0.6667, 0.411], ["Si", 0.8333, 0.0, 0.411], ["Si", 0.6667, 0.1667, 0.411], ["Si", 0.8333, 0.5, 0.411], ["Si", 0.0, 0.8333, 0.411], ["Si", 0.0, 0.3333, 0.411], ["C", 1.0, 0.5, 0.3981], ["C", 0.1667, 0.8333, 0.3981], ["C", 0.0, 0.0, 0.3981], ["C", 0.1667, 0.3333, 0.3981], ["C", 0.3333, 0.6667, 0.3981], ["C", 0.3333, 0.1667, 0.3981], ["C", 0.5, 0.5, 0.3981], ["C", 0.6667, 0.8333, 0.3981], ["C", 0.5, 1.0, 0.3981], ["C", 0.6667, 0.3333, 0.3981], ["C", 0.8333, 0.6667, 0.3981], ["C", 0.8333, 0.1667, 0.3981], ["Si", 1.0, 0.5, 0.3589], ["Si", 0.1667, 0.8333, 0.3589], ["Si", 0.0, 0.0, 0.3589], ["Si", 0.1667, 0.3333, 0.3589], ["Si", 0.3333, 0.6667, 0.3589], ["Si", 0.3333, 0.1667, 0.3589], ["Si", 0.5, 0.5, 0.3589], ["Si", 0.6667, 0.8333, 0.3589], ["Si", 0.5, 1.0, 0.3589], ["Si", 0.6667, 0.3333, 0.3589], ["Si", 0.8333, 0.6667, 0.3589], ["Si", 0.8333, 0.1667, 0.3589], ["C", 0.1667, 0.6667, 0.3458], ["C", 0.3333, 0.0, 0.3458], ["C", 0.1667, 0.1667, 0.3458], ["C", 0.3333, 0.5, 0.3458], ["C", 0.5, 0.8333, 0.3458], ["C", 0.5, 0.3333, 0.3458], ["C", 0.6667, 0.6667, 0.3458], ["C", 0.8333, 0.0, 0.3458], ["C", 0.6667, 0.1667, 0.3458], ["C", 0.8333, 0.5, 0.3458], ["C", 0.0, 0.8333, 0.3458], ["C", 0.0, 0.3333, 0.3458], ["H", 0.1667, 0.6667, 0.3237], ["H", 0.3333, 0.0, 0.3237], ["H", 0.1667, 0.1667, 0.3237], ["H", 0.3333, 0.5, 0.3237], ["H", 0.5, 0.8333, 0.3237], ["H", 0.5, 0.3333, 0.3237], ["H", 0.6667, 0.6667, 0.3237], ["H", 0.8333, 0.0, 0.3237], ["H", 0.6667, 0.1667, 0.3237], ["H", 0.8333, 0.5, 0.3237], ["H", 0.0, 0.8333, 0.3237], ["H", 0.0, 0.3333, 0.3237], ["Si", 0.997, 0.4999, 0.0014], ["Si", 0.1647, 0.8336, 0.0021], ["Si", 0.9944, 0.0, 0.9977], ["Si", 0.1658, 0.3387, 0.9986], ["Si", 0.3305, 0.6649, 0.0014], ["Si", 0.3341, 0.1628, 0.9987], ["Si", 0.4992, 0.5001, 0.9982], ["Si", 0.6714, 0.8357, 0.9996], ["Si", 0.4964, 0.9986, 0.0003], ["Si", 0.6659, 0.3347, 0.9971], ["Si", 0.8329, 0.6672, 0.998], ["Si", 0.8298, 0.1601, 0.9998], ["C", 0.1649, 0.6666, 0.0143], ["C", 0.3324, 0.9997, 0.0144], ["C", 0.1678, 0.1694, 0.0102], ["C", 0.3314, 0.4995, 0.0132], ["C", 0.4993, 0.8323, 0.0121], ["C", 0.4973, 0.3305, 0.0121], ["C", 0.6658, 0.6671, 0.0128], ["C", 0.8324, 0.9995, 0.0147], ["C", 0.6643, 0.1654, 0.0119], ["C", 0.832, 0.4994, 0.0129], ["C", 0.9994, 0.8354, 0.0127], ["C", 0.9973, 0.3313, 0.0127], ["Si", 0.166, 0.6666, 0.0527], ["Si", 0.3336, 0.0008, 0.0526], ["Si", 0.1671, 0.1675, 0.0508], ["Si", 0.3332, 0.4994, 0.0519], ["Si", 0.5004, 0.8332, 0.0518], ["Si", 0.4996, 0.3328, 0.0511], ["Si", 0.6668, 0.6668, 0.0514], ["Si", 0.8333, 0.9995, 0.0523], ["Si", 0.6662, 0.1668, 0.0513], ["Si", 0.8325, 0.4998, 0.0516], ["Si", 0.999, 0.8336, 0.0516], ["Si", 0.9993, 0.3323, 0.0519], ["C", 0.1667, 0.5, 0.0651], ["C", 0.3333, 0.8333, 0.0651], ["C", 0.1667, 1.0, 0.0651], ["C", 0.3333, 0.3333, 0.0651], ["C", 0.5, 0.6667, 0.0651], ["C", 0.5, 0.1667, 0.0651], ["C", 0.6667, 0.5, 0.0651], ["C", 0.8333, 0.8333, 0.0651], ["C", 0.6667, 1.0, 0.0651], ["C", 0.8333, 0.3333, 0.0651], ["C", 0.0, 0.6667, 0.0651], ["C", 0.0, 0.1667, 0.0651], ["Si", 0.1667, 0.5, 0.1043], ["Si", 0.3333, 0.8333, 0.1043], ["Si", 0.1667, 1.0, 0.1043], ["Si", 0.3333, 0.3333, 0.1043], ["Si", 0.5, 0.6667, 0.1043], ["Si", 0.5, 0.1667, 0.1043], ["Si", 0.6667, 0.5, 0.1043], ["Si", 0.8333, 0.8333, 0.1043], ["Si", 0.6667, 1.0, 0.1043], ["Si", 0.8333, 0.3333, 0.1043], ["Si", 0.0, 0.6667, 0.1043], ["Si", 0.0, 0.1667, 0.1043], ["C", 0.1667, 0.6667, 0.1173], ["C", 0.3333, 0.0, 0.1173], ["C", 0.1667, 0.1667, 0.1173], ["C", 0.3333, 0.5, 0.1173], ["C", 0.5, 0.8333, 0.1173], ["C", 0.5, 0.3333, 0.1173], ["C", 0.6667, 0.6667, 0.1173], ["C", 0.8333, 0.0, 0.1173], ["C", 0.6667, 0.1667, 0.1173], ["C", 0.8333, 0.5, 0.1173], ["C", 0.0, 0.8333, 0.1173], ["C", 0.0, 0.3333, 0.1173], ["Si", 0.1667, 0.6667, 0.1564], ["Si", 0.3333, 0.0, 0.1564], ["Si", 0.1667, 0.1667, 0.1564], ["Si", 0.3333, 0.5, 0.1564], ["Si", 0.5, 0.8333, 0.1564], ["Si", 0.5, 0.3333, 0.1564], ["Si", 0.6667, 0.6667, 0.1564], ["Si", 0.8333, 0.0, 0.1564], ["Si", 0.6667, 0.1667, 0.1564], ["Si", 0.8333, 0.5, 0.1564], ["Si", 0.0, 0.8333, 0.1564], ["Si", 0.0, 0.3333, 0.1564], ["C", 1.0, 0.5, 0.1693], ["C", 0.1667, 0.8333, 0.1693], ["C", 0.0, 0.0, 0.1693], ["C", 0.1667, 0.3333, 0.1693], ["C", 0.3333, 0.6667, 0.1693], ["C", 0.3333, 0.1667, 0.1693], ["C", 0.5, 0.5, 0.1693], ["C", 0.6667, 0.8333, 0.1693], ["C", 0.5, 1.0, 0.1693], ["C", 0.6667, 0.3333, 0.1693], ["C", 0.8333, 0.6667, 0.1693], ["C", 0.8333, 0.1667, 0.1693], ["Si", 1.0, 0.5, 0.2085], ["Si", 0.1667, 0.8333, 0.2085], ["Si", 0.0, 0.0, 0.2085], ["Si", 0.1667, 0.3333, 0.2085], ["Si", 0.3333, 0.6667, 0.2085], ["Si", 0.3333, 0.1667, 0.2085], ["Si", 0.5, 0.5, 0.2085], ["Si", 0.6667, 0.8333, 0.2085], ["Si", 0.5, 1.0, 0.2085], ["Si", 0.6667, 0.3333, 0.2085], ["Si", 0.8333, 0.6667, 0.2085], ["Si", 0.8333, 0.1667, 0.2085], ["C", 0.1667, 0.6667, 0.2216], ["C", 0.3333, 0.0, 0.2216], ["C", 0.1667, 0.1667, 0.2216], ["C", 0.3333, 0.5, 0.2216], ["C", 0.5, 0.8333, 0.2216], ["C", 0.5, 0.3333, 0.2216], ["C", 0.6667, 0.6667, 0.2216], ["C", 0.8333, 0.0, 0.2216], ["C", 0.6667, 0.1667, 0.2216], ["C", 0.8333, 0.5, 0.2216], ["C", 0.0, 0.8333, 0.2216], ["C", 0.0, 0.3333, 0.2216], ["H", 0.1667, 0.6667, 0.2437], ["H", 0.3333, 0.0, 0.2437], ["H", 0.1667, 0.1667, 0.2437], ["H", 0.3333, 0.5, 0.2437], ["H", 0.5, 0.8333, 0.2437], ["H", 0.5, 0.3333, 0.2437], ["H", 0.6667, 0.6667, 0.2437], ["H", 0.8333, 0.0, 0.2437], ["H", 0.6667, 0.1667, 0.2437], ["H", 0.8333, 0.5, 0.2437], ["H", 0.0, 0.8333, 0.2437], ["H", 0.0, 0.3333, 0.2437], ["O", 0.1708, 0.85, 0.6001], ["P", 0.2676, 0.5299, 0.6216], ["O", 0.5877, 0.5967, 0.8133], ["O", 0.9289, 0.2586, 0.659], ["O", 0.8235, 0.1377, 0.9663], ["O", 0.732, 0.9955, 0.7581], ["Mg", 0.9834, 0.3684, 0.6238], ["O", 0.4304, 0.638, 0.8419], ["O", 0.1445, 0.5859, 0.8214], ["N", 0.9741, 0.0065, 0.9639], ["Mg", 0.2391, 0.7449, 0.9033], ["P", 0.0501, 0.0592, 0.8718], ["O", 0.3028, 0.649, 0.9673], ["O", 0.614, 0.3035, 0.8082], ["O", 0.5321, 0.5129, 0.6958], ["Mg", 0.5492, 0.9748, 0.7536], ["Mg", 0.1313, 0.7264, 0.6306], ["O", 0.5064, 0.9888, 0.6001], ["Mg", 0.1143, 0.4809, 0.7875], ["O", 0.5748, 0.0994, 0.7226], ["P", 0.0907, 0.5485, 0.8511], ["N", 0.4804, 0.3494, 0.6438], ["O", 0.3273, 0.1188, 0.9641], ["O", 0.3421, 0.6642, 0.6004], ["O", 0.1881, 0.0986, 0.8052], ["O", 0.9869, 0.5217, 0.6017], ["O", 0.2594, 0.7853, 0.6968], ["O", 0.6577, 0.3004, 0.688], ["O", 0.8503, 0.8969, 0.6422], ["O", 0.3427, 0.5131, 0.7271], ["P", 0.1119, 0.1752, 0.7886], ["O", 0.6588, 0.1281, 0.8311], ["O", 0.3576, 0.1828, 0.6006], ["O", 0.3593, 0.2881, 0.7145], ["O", 0.3617, 0.8501, 0.642], ["O", 0.7939, 0.5312, 0.7779], ["O", 0.194, 0.4823, 0.864], ["P", 0.8545, 0.4811, 0.7556], ["O", 0.9615, 0.0956, 0.8518], ["Mg", 0.9133, 0.793, 0.7281], ["Mg", 0.3658, 0.7133, 0.6707], ["O", 0.0676, 0.232, 0.698], ["N", 0.9412, 0.0637, 0.789], ["O", 0.4628, 0.9845, 0.9661], ["Mg", 0.4535, 0.2383, 0.6819], ["O", 0.1849, 0.213, 0.7606], ["P", 0.3506, 0.6238, 0.752], ["O", 0.3751, 0.3115, 0.8307], ["O", 0.054, 0.4628, 0.6932], ["O", 0.6265, 0.0055, 0.6463], ["P", 0.8452, 0.8555, 0.6127], ["P", 0.4447, 0.4455, 0.7236], ["O", 0.0257, 0.5104, 0.9674], ["Mg", 0.8093, 0.0599, 0.8256], ["P", 0.6012, 0.7017, 0.836], ["P", 0.6377, 0.6725, 0.683], ["O", 0.8353, 0.2305, 0.7081], ["O", 0.8112, 0.004, 0.9217], ["Mg", 0.1408, 0.1355, 0.723], ["O", 0.6651, 0.3425, 0.9646], ["Mg", 0.6685, 0.6077, 0.7776], ["O", 0.6742, 0.8552, 0.8276], ["N", 0.5306, 0.5184, 0.6019], ["Mg", 0.8235, 0.0708, 0.6398], ["P", 0.3223, 0.976, 0.9535], ["O", 0.4835, 0.126, 0.638], ["Mg", 0.7331, 0.3622, 0.8431], ["P", 0.4904, 0.2529, 0.6203], ["P", 0.5063, 0.5085, 0.6336], ["P", 0.8337, 0.0017, 0.9515], ["P", 0.6944, 0.2429, 0.7132], ["N", 0.1964, 0.0809, 0.8587], ["O", 0.8015, 0.8002, 0.7649], ["O", 0.6459, 0.62, 0.6521], ["O", 0.469, 0.7705, 0.7445], ["O", 0.6618, 0.5633, 0.9091], ["O", 0.4962, 0.4996, 0.9657], ["O", 0.5585, 0.7548, 0.6838], ["O", 0.6882, 0.8654, 0.9662], ["O", 0.9345, 0.4259, 0.8516], ["O", 0.1871, 0.8467, 0.968], ["Mg", 0.6641, 0.5102, 0.9468], ["O", 0.6237, 0.422, 0.8656], ["O", 0.5432, 0.487, 0.7477], ["O", 0.7266, 0.3548, 0.7376], ["O", 0.3128, 0.0377, 0.6807], ["O", 0.8493, 0.1782, 0.6032], ["O", 0.6657, 0.6772, 0.8629], ["O", 0.5073, 0.0479, 0.7864], ["O", 0.8445, 0.7163, 0.6023], ["O", 0.7045, 0.8475, 0.5997], ["O", 0.1221, 0.6744, 0.8696], ["O", 0.1444, 0.3175, 0.8034], ["P", 0.1945, 0.8856, 0.6876], ["O", 0.1122, 0.901, 0.7128], ["P", 0.2915, 0.1507, 0.832], ["O", 0.1637, 0.5481, 0.924], ["P", 0.5876, 0.5209, 0.8818], ["N", 0.1741, 0.3822, 0.6049], ["O", 0.0915, 0.8037, 0.6638], ["O", 0.3951, 0.0842, 0.8285], ["O", 0.832, 0.6616, 0.9656], ["O", 0.6311, 0.3122, 0.6022], ["P", 0.1636, 0.5184, 0.9539], ["Mg", 0.3574, 0.4612, 0.8138], ["Mg", 0.1068, 0.6227, 0.7177], ["O", 0.308, 0.9394, 0.9235], ["O", 0.1683, 0.5624, 0.6404], ["O", 0.9811, 0.9869, 0.5991], ["O", 0.3594, 0.5619, 0.7796], ["N", 0.3843, 0.5442, 0.644], ["N", 0.4196, 0.4763, 0.8823], ["P", 0.3583, 0.5756, 0.8737], ["O", 0.7799, 0.7333, 0.6967], ["O", 0.1637, 0.3783, 0.9643], ["P", 0.9819, 0.3013, 0.6896], ["O", 0.2003, 0.6066, 0.7509], ["P", 0.4941, 0.9834, 0.632], ["P", 0.5496, 0.1424, 0.8117], ["P", 0.8534, 0.9659, 0.7621], ["O", 0.3894, 0.7094, 0.8891], ["O", 0.948, 0.997, 0.736], ["O", 0.9351, 0.6083, 0.7346], ["O", 0.9408, 0.4145, 0.7659]]}, "structure_after_r2scan": {"lattice_angstrom": [[9.228, 5.328, 0.0], [-9.228, 5.328, 0.0], [0.0, 0.0, 48.297]], "sites_fractional": [["Si", 0.9977, 0.5047, 0.5688], ["Si", 0.1678, 0.8353, 0.5678], ["Si", 0.0002, 0.0003, 0.5651], ["Si", 0.1681, 0.3426, 0.5694], ["Si", 0.3325, 0.6636, 0.5664], ["Si", 0.3355, 0.168, 0.566], ["Si", 0.5047, 0.5037, 0.5681], ["Si", 0.6712, 0.8355, 0.5654], ["Si", 0.4995, 0.9973, 0.5664], ["Si", 0.66, 0.3298, 0.5673], ["Si", 0.8345, 0.6729, 0.567], ["Si", 0.8368, 0.1694, 0.5692], ["C", 0.167, 0.6673, 0.5545], ["C", 0.3353, 0.0015, 0.5541], ["C", 0.1677, 0.1707, 0.5561], ["C", 0.3361, 0.5003, 0.5542], ["C", 0.501, 0.832, 0.5546], ["C", 0.4996, 0.3347, 0.5538], ["C", 0.6686, 0.669, 0.5536], ["C", 0.8348, 0.0042, 0.5536], ["C", 0.6675, 0.1666, 0.5554], ["C", 0.8283, 0.5008, 0.556], ["C", 0.0012, 0.8344, 0.5534], ["C", 0.9994, 0.3367, 0.5552], ["Si", 0.1664, 0.6661, 0.5156], ["Si", 0.3337, 0.0, 0.5151], ["Si", 0.1668, 0.168, 0.5157], ["Si", 0.3334, 0.4995, 0.5155], ["Si", 0.5, 0.8326, 0.5151], ["Si", 0.5001, 0.3337, 0.5151], ["Si", 0.667, 0.6668, 0.515], ["Si", 0.8335, 0.0012, 0.5149], ["Si", 0.6672, 0.1669, 0.5157], ["Si", 0.832, 0.5001, 0.5158], ["Si", 0.9999, 0.8329, 0.5149], ["Si", 0.0, 0.3341, 0.516], ["C", 0.1667, 0.5, 0.5024], ["C", 0.3333, 0.8333, 0.5024], ["C", 0.1667, 1.0, 0.5024], ["C", 0.3333, 0.3333, 0.5024], ["C", 0.5, 0.6667, 0.5024], ["C", 0.5, 0.1667, 0.5024], ["C", 0.6667, 0.5, 0.5024], ["C", 0.8333, 0.8333, 0.5024], ["C", 0.6667, 1.0, 0.5024], ["C", 0.8333, 0.3333, 0.5024], ["C", 0.0, 0.6667, 0.5024], ["C", 0.0, 0.1667, 0.5024], ["Si", 0.1667, 0.5, 0.4631], ["Si", 0.3333, 0.8333, 0.4631], ["Si", 0.1667, 1.0, 0.4631], ["Si", 0.3333, 0.3333, 0.4631], ["Si", 0.5, 0.6667, 0.4631], ["Si", 0.5, 0.1667, 0.4631], ["Si", 0.6667, 0.5, 0.4631], ["Si", 0.8333, 0.8333, 0.4631], ["Si", 0.6667, 1.0, 0.4631], ["Si", 0.8333, 0.3333, 0.4631], ["Si", 0.0, 0.6667, 0.4631], ["Si", 0.0, 0.1667, 0.4631], ["C", 0.1667, 0.6667, 0.4501], ["C", 0.3333, 0.0, 0.4501], ["C", 0.1667, 0.1667, 0.4501], ["C", 0.3333, 0.5, 0.4501], ["C", 0.5, 0.8333, 0.4501], ["C", 0.5, 0.3333, 0.4501], ["C", 0.6667, 0.6667, 0.4501], ["C", 0.8333, 0.0, 0.4501], ["C", 0.6667, 0.1667, 0.4501], ["C", 0.8333, 0.5, 0.4501], ["C", 0.0, 0.8333, 0.4501], ["C", 0.0, 0.3333, 0.4501], ["Si", 0.1667, 0.6667, 0.411], ["Si", 0.3333, 0.0, 0.411], ["Si", 0.1667, 0.1667, 0.411], ["Si", 0.3333, 0.5, 0.411], ["Si", 0.5, 0.8333, 0.411], ["Si", 0.5, 0.3333, 0.411], ["Si", 0.6667, 0.6667, 0.411], ["Si", 0.8333, 0.0, 0.411], ["Si", 0.6667, 0.1667, 0.411], ["Si", 0.8333, 0.5, 0.411], ["Si", 0.0, 0.8333, 0.411], ["Si", 0.0, 0.3333, 0.411], ["C", 1.0, 0.5, 0.3981], ["C", 0.1667, 0.8333, 0.3981], ["C", 0.0, 0.0, 0.3981], ["C", 0.1667, 0.3333, 0.3981], ["C", 0.3333, 0.6667, 0.3981], ["C", 0.3333, 0.1667, 0.3981], ["C", 0.5, 0.5, 0.3981], ["C", 0.6667, 0.8333, 0.3981], ["C", 0.5, 1.0, 0.3981], ["C", 0.6667, 0.3333, 0.3981], ["C", 0.8333, 0.6667, 0.3981], ["C", 0.8333, 0.1667, 0.3981], ["Si", 1.0, 0.5, 0.3589], ["Si", 0.1667, 0.8333, 0.3589], ["Si", 0.0, 0.0, 0.3589], ["Si", 0.1667, 0.3333, 0.3589], ["Si", 0.3333, 0.6667, 0.3589], ["Si", 0.3333, 0.1667, 0.3589], ["Si", 0.5, 0.5, 0.3589], ["Si", 0.6667, 0.8333, 0.3589], ["Si", 0.5, 1.0, 0.3589], ["Si", 0.6667, 0.3333, 0.3589], ["Si", 0.8333, 0.6667, 0.3589], ["Si", 0.8333, 0.1667, 0.3589], ["C", 0.1667, 0.6667, 0.3458], ["C", 0.3333, 0.0, 0.3458], ["C", 0.1667, 0.1667, 0.3458], ["C", 0.3333, 0.5, 0.3458], ["C", 0.5, 0.8333, 0.3458], ["C", 0.5, 0.3333, 0.3458], ["C", 0.6667, 0.6667, 0.3458], ["C", 0.8333, 0.0, 0.3458], ["C", 0.6667, 0.1667, 0.3458], ["C", 0.8333, 0.5, 0.3458], ["C", 0.0, 0.8333, 0.3458], ["C", 0.0, 0.3333, 0.3458], ["H", 0.1667, 0.6667, 0.3237], ["H", 0.3333, 0.0, 0.3237], ["H", 0.1667, 0.1667, 0.3237], ["H", 0.3333, 0.5, 0.3237], ["H", 0.5, 0.8333, 0.3237], ["H", 0.5, 0.3333, 0.3237], ["H", 0.6667, 0.6667, 0.3237], ["H", 0.8333, 0.0, 0.3237], ["H", 0.6667, 0.1667, 0.3237], ["H", 0.8333, 0.5, 0.3237], ["H", 0.0, 0.8333, 0.3237], ["H", 0.0, 0.3333, 0.3237], ["Si", 0.9986, 0.4995, 0.0017], ["Si", 0.1666, 0.832, 0.0022], ["Si", 0.9939, 0.9962, 0.9989], ["Si", 0.1668, 0.3377, 0.999], ["Si", 0.3307, 0.6633, 0.0015], ["Si", 0.3348, 0.1595, 0.9981], ["Si", 0.5006, 0.4987, 0.9982], ["Si", 0.6693, 0.8335, 0.0005], ["Si", 0.4968, 0.9968, 0.0008], ["Si", 0.6674, 0.334, 0.9977], ["Si", 0.8335, 0.6674, 0.999], ["Si", 0.8324, 0.1607, 0.0002], ["C", 0.1655, 0.6655, 0.0143], ["C", 0.3329, 0.9984, 0.0144], ["C", 0.168, 0.1672, 0.0096], ["C", 0.3328, 0.4982, 0.0131], ["C", 0.4991, 0.8307, 0.0123], ["C", 0.4971, 0.3281, 0.0119], ["C", 0.666, 0.6659, 0.0129], ["C", 0.8323, 0.9981, 0.0148], ["C", 0.6657, 0.164, 0.0118], ["C", 0.8329, 0.4983, 0.0131], ["C", 0.0003, 0.8328, 0.013], ["C", 0.9978, 0.3303, 0.0129], ["Si", 0.1663, 0.6666, 0.0528], ["Si", 0.3337, 0.0006, 0.0527], ["Si", 0.1673, 0.1671, 0.051], ["Si", 0.3337, 0.4994, 0.052], ["Si", 0.5, 0.8326, 0.052], ["Si", 0.4992, 0.332, 0.0512], ["Si", 0.6667, 0.6665, 0.0517], ["Si", 0.8333, 0.9994, 0.0527], ["Si", 0.6666, 0.1666, 0.0516], ["Si", 0.833, 0.5, 0.0519], ["Si", 0.9995, 0.8335, 0.0521], ["Si", 0.9995, 0.3324, 0.052], ["C", 0.1667, 0.5, 0.0651], ["C", 0.3333, 0.8333, 0.0651], ["C", 0.1667, 1.0, 0.0651], ["C", 0.3333, 0.3333, 0.0651], ["C", 0.5, 0.6667, 0.0651], ["C", 0.5, 0.1667, 0.0651], ["C", 0.6667, 0.5, 0.0651], ["C", 0.8333, 0.8333, 0.0651], ["C", 0.6667, 1.0, 0.0651], ["C", 0.8333, 0.3333, 0.0651], ["C", 0.0, 0.6667, 0.0651], ["C", 0.0, 0.1667, 0.0651], ["Si", 0.1667, 0.5, 0.1043], ["Si", 0.3333, 0.8333, 0.1043], ["Si", 0.1667, 1.0, 0.1043], ["Si", 0.3333, 0.3333, 0.1043], ["Si", 0.5, 0.6667, 0.1043], ["Si", 0.5, 0.1667, 0.1043], ["Si", 0.6667, 0.5, 0.1043], ["Si", 0.8333, 0.8333, 0.1043], ["Si", 0.6667, 1.0, 0.1043], ["Si", 0.8333, 0.3333, 0.1043], ["Si", 0.0, 0.6667, 0.1043], ["Si", 0.0, 0.1667, 0.1043], ["C", 0.1667, 0.6667, 0.1173], ["C", 0.3333, 0.0, 0.1173], ["C", 0.1667, 0.1667, 0.1173], ["C", 0.3333, 0.5, 0.1173], ["C", 0.5, 0.8333, 0.1173], ["C", 0.5, 0.3333, 0.1173], ["C", 0.6667, 0.6667, 0.1173], ["C", 0.8333, 0.0, 0.1173], ["C", 0.6667, 0.1667, 0.1173], ["C", 0.8333, 0.5, 0.1173], ["C", 0.0, 0.8333, 0.1173], ["C", 0.0, 0.3333, 0.1173], ["Si", 0.1667, 0.6667, 0.1564], ["Si", 0.3333, 0.0, 0.1564], ["Si", 0.1667, 0.1667, 0.1564], ["Si", 0.3333, 0.5, 0.1564], ["Si", 0.5, 0.8333, 0.1564], ["Si", 0.5, 0.3333, 0.1564], ["Si", 0.6667, 0.6667, 0.1564], ["Si", 0.8333, 0.0, 0.1564], ["Si", 0.6667, 0.1667, 0.1564], ["Si", 0.8333, 0.5, 0.1564], ["Si", 0.0, 0.8333, 0.1564], ["Si", 0.0, 0.3333, 0.1564], ["C", 1.0, 0.5, 0.1693], ["C", 0.1667, 0.8333, 0.1693], ["C", 0.0, 0.0, 0.1693], ["C", 0.1667, 0.3333, 0.1693], ["C", 0.3333, 0.6667, 0.1693], ["C", 0.3333, 0.1667, 0.1693], ["C", 0.5, 0.5, 0.1693], ["C", 0.6667, 0.8333, 0.1693], ["C", 0.5, 1.0, 0.1693], ["C", 0.6667, 0.3333, 0.1693], ["C", 0.8333, 0.6667, 0.1693], ["C", 0.8333, 0.1667, 0.1693], ["Si", 1.0, 0.5, 0.2085], ["Si", 0.1667, 0.8333, 0.2085], ["Si", 0.0, 0.0, 0.2085], ["Si", 0.1667, 0.3333, 0.2085], ["Si", 0.3333, 0.6667, 0.2085], ["Si", 0.3333, 0.1667, 0.2085], ["Si", 0.5, 0.5, 0.2085], ["Si", 0.6667, 0.8333, 0.2085], ["Si", 0.5, 1.0, 0.2085], ["Si", 0.6667, 0.3333, 0.2085], ["Si", 0.8333, 0.6667, 0.2085], ["Si", 0.8333, 0.1667, 0.2085], ["C", 0.1667, 0.6667, 0.2216], ["C", 0.3333, 0.0, 0.2216], ["C", 0.1667, 0.1667, 0.2216], ["C", 0.3333, 0.5, 0.2216], ["C", 0.5, 0.8333, 0.2216], ["C", 0.5, 0.3333, 0.2216], ["C", 0.6667, 0.6667, 0.2216], ["C", 0.8333, 0.0, 0.2216], ["C", 0.6667, 0.1667, 0.2216], ["C", 0.8333, 0.5, 0.2216], ["C", 0.0, 0.8333, 0.2216], ["C", 0.0, 0.3333, 0.2216], ["H", 0.1667, 0.6667, 0.2437], ["H", 0.3333, 0.0, 0.2437], ["H", 0.1667, 0.1667, 0.2437], ["H", 0.3333, 0.5, 0.2437], ["H", 0.5, 0.8333, 0.2437], ["H", 0.5, 0.3333, 0.2437], ["H", 0.6667, 0.6667, 0.2437], ["H", 0.8333, 0.0, 0.2437], ["H", 0.6667, 0.1667, 0.2437], ["H", 0.8333, 0.5, 0.2437], ["H", 0.0, 0.8333, 0.2437], ["H", 0.0, 0.3333, 0.2437], ["O", 0.1684, 0.8424, 0.6002], ["P", 0.2626, 0.5171, 0.6212], ["O", 0.5759, 0.5519, 0.8118], ["O", 0.9302, 0.2421, 0.6585], ["O", 0.836, 0.1354, 0.9664], ["O", 0.7413, 0.9483, 0.7769], ["Mg", 0.9803, 0.3568, 0.6235], ["O", 0.4577, 0.5976, 0.8488], ["O", 0.1825, 0.5009, 0.8245], ["N", 0.9705, 0.9934, 0.9641], ["Mg", 0.2719, 0.7275, 0.9027], ["P", 0.0494, 0.0215, 0.8681], ["O", 0.302, 0.6453, 0.9673], ["O", 0.6509, 0.2764, 0.8158], ["O", 0.5265, 0.4895, 0.6953], ["Mg", 0.5714, 0.9384, 0.7599], ["Mg", 0.1176, 0.7057, 0.6288], ["O", 0.5007, 0.9798, 0.6003], ["Mg", 0.1219, 0.4285, 0.7861], ["O", 0.5918, 0.0475, 0.7269], ["P", 0.1296, 0.4984, 0.8543], ["N", 0.4786, 0.3377, 0.644], ["O", 0.3288, 0.1118, 0.9634], ["O", 0.3373, 0.6537, 0.6007], ["O", 0.2385, 0.0749, 0.8043], ["O", 0.9853, 0.5145, 0.6019], ["O", 0.2385, 0.7536, 0.6962], ["O", 0.6305, 0.2383, 0.6911], ["O", 0.8461, 0.8867, 0.6423], ["O", 0.3416, 0.4839, 0.728], ["P", 0.1351, 0.1189, 0.7872], ["O", 0.6737, 0.0782, 0.8343], ["O", 0.3534, 0.1743, 0.6006], ["O", 0.3487, 0.2585, 0.712], ["O", 0.3546, 0.8365, 0.6421], ["O", 0.7937, 0.4826, 0.7785], ["O", 0.2258, 0.437, 0.8713], ["P", 0.8555, 0.4394, 0.7554], ["O", 0.9668, 0.0704, 0.8497], ["Mg", 0.8947, 0.7486, 0.7276], ["Mg", 0.3493, 0.6892, 0.6698], ["O", 0.0549, 0.1834, 0.696], ["N", 0.9743, 0.9881, 0.792], ["O", 0.4655, 0.9803, 0.9666], ["Mg", 0.44, 0.204, 0.6803], ["O", 0.1927, 0.1425, 0.7582], ["P", 0.358, 0.5927, 0.7536], ["O", 0.3822, 0.2861, 0.8351], ["O", 0.0661, 0.4277, 0.6954], ["O", 0.62, 0.9941, 0.6463], ["P", 0.8429, 0.8486, 0.6127], ["P", 0.4385, 0.4118, 0.7224], ["O", 0.0259, 0.5068, 0.9676], ["Mg", 0.8085, 0.9992, 0.8208], ["P", 0.6176, 0.6449, 0.8375], ["P", 0.6236, 0.6518, 0.6834], ["O", 0.8358, 0.1992, 0.7073], ["O", 0.8114, 0.9939, 0.9219], ["Mg", 0.1211, 0.0806, 0.7207], ["O", 0.6713, 0.3419, 0.9652], ["Mg", 0.6608, 0.5506, 0.7772], ["O", 0.7046, 0.8023, 0.8335], ["N", 0.5298, 0.5097, 0.602], ["Mg", 0.8158, 0.0584, 0.6386], ["P", 0.3254, 0.9684, 0.9531], ["O", 0.4734, 0.1121, 0.6382], ["Mg", 0.762, 0.3038, 0.8513], ["P", 0.4859, 0.2415, 0.6201], ["P", 0.5015, 0.4955, 0.6335], ["P", 0.8285, 0.9933, 0.9519], ["P", 0.6886, 0.1935, 0.7149], ["N", 0.1972, 0.0408, 0.8577], ["O", 0.7982, 0.7462, 0.7653], ["O", 0.6381, 0.6082, 0.6522], ["O", 0.492, 0.7348, 0.7496], ["O", 0.7128, 0.5428, 0.9088], ["O", 0.5032, 0.4978, 0.9656], ["O", 0.5381, 0.7275, 0.685], ["O", 0.6873, 0.8627, 0.9666], ["O", 0.9705, 0.3888, 0.8569], ["O", 0.1889, 0.8431, 0.968], ["Mg", 0.6718, 0.5078, 0.9471], ["O", 0.6344, 0.3452, 0.8737], ["O", 0.5378, 0.4431, 0.7462], ["O", 0.7257, 0.3091, 0.7388], ["O", 0.2917, 0.006, 0.6808], ["O", 0.845, 0.1718, 0.6029], ["O", 0.6887, 0.5945, 0.8597], ["O", 0.5242, 0.0276, 0.79], ["O", 0.8421, 0.71, 0.6023], ["O", 0.7028, 0.8426, 0.5999], ["O", 0.1761, 0.6447, 0.8668], ["O", 0.1519, 0.2592, 0.7999], ["P", 0.1736, 0.8527, 0.6868], ["O", 0.0894, 0.8685, 0.7119], ["P", 0.3139, 0.1254, 0.8337], ["O", 0.1617, 0.5385, 0.9241], ["P", 0.6182, 0.4689, 0.8843], ["N", 0.1691, 0.3718, 0.6043], ["O", 0.0725, 0.7731, 0.6628], ["O", 0.4227, 0.0654, 0.8342], ["O", 0.837, 0.665, 0.9664], ["O", 0.6266, 0.3004, 0.6023], ["P", 0.1629, 0.5139, 0.9541], ["Mg", 0.3398, 0.4268, 0.8174], ["Mg", 0.1075, 0.5879, 0.7192], ["O", 0.3167, 0.9263, 0.9235], ["O", 0.1641, 0.549, 0.6405], ["O", 0.9782, 0.9812, 0.5994], ["O", 0.3473, 0.5114, 0.78], ["N", 0.3773, 0.5278, 0.6436], ["N", 0.4557, 0.4381, 0.8891], ["P", 0.3919, 0.5359, 0.8802], ["O", 0.7665, 0.716, 0.6969], ["O", 0.1635, 0.3745, 0.9646], ["P", 0.9824, 0.2683, 0.6891], ["O", 0.2167, 0.5949, 0.7519], ["P", 0.4865, 0.9699, 0.6322], ["P", 0.574, 0.1135, 0.8163], ["P", 0.8581, 0.9126, 0.7672], ["O", 0.4171, 0.6647, 0.8966], ["O", 0.9193, 0.9604, 0.738], ["O", 0.9278, 0.5666, 0.7341], ["O", 0.9531, 0.3819, 0.7644]]}, "definitions": "The barrier for holes is the channel's valence edge less the insulator's, and that for electrons is the insulator's conduction edge less the channel's. By our own rule, the glass's valence edge passes over one filled level for every 20 anions, which in oxides usually puts it 0.2 to 0.7 eV under the highest, and with nitrogen can put it further. Its conduction edge passes over up to as many empty levels that are spread over fewer than ten atoms.", "run_times": ["r²SCAN and HSE06 on the channel's crystal (8 atoms): 8 s on 16 vCPUs (Intel Xeon).", "melt, quench and vibrations of the glass with PET-MAD, 6 runs (118 atoms): 2,331 to 2,691 s each on 4 vCPUs (AMD EPYC).", "r²SCAN relaxation of the glass in the DFT code, 5 runs (118 atoms): 237 to 1,331 s each on 16 vCPUs (Intel Xeon).", "levels of the glass in the DFT code, once with HSE06 and twice with dielectric-dependent PBE0, 5 runs (118 atoms): 442 to 679 s each on 16 vCPUs (Intel Xeon).", "r²SCAN relaxation of the glass in the DFT code, with no result: 1,671 s on 16 vCPUs (Intel Xeon).", "melt and quench of the insulator on the channel with PET-MAD, 10 runs (292 atoms): 684 to 2,014 s each on 16 vCPUs (AMD EPYC, Intel Xeon).", "r²SCAN relaxation of the stack in the DFT code, 10 runs (388 atoms): 291 to 726 s each on 16 vCPUs (AMD EPYC, Intel Xeon)."]}